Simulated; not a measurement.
{"formula": "C12H19N3O5", "space_group": "C2", "property": "electric field gradients and quadrupole couplings", "method": {"name": "r²SCAN+rVV10", "program": "dft", "known_error": "In our tests on 74 crystals, 83 quadrupole couplings of various elements lay typically 10% from the measured ones, and within 25% four times in five, though small ones can be far off."}, "notes": ["The gradients are for atoms at rest. Vzz is the tensor's principal value of largest size. A coupling is the size of eQVzz/h, for the isotope's tabulated quadrupole moment Q (Stone, IAEA, INDC(NDS)-0833, 2021). A site's number counts its element's sites in the structure's order.", "Our tests had no ²H, and no ¹⁴N in a molecule. Where water or a CH₃, NH₃ or NH₄ group turns, a measured coupling is an average, and can be far smaller.", "The remaining notes are on the crystal's structure and ground state.", "In a crystal of molecules, the gap in r²SCAN+rVV10 was typically 35 to 45% narrower than by G₀W₀ in our tests."], "caution": "Some of these results are doubtful; see the notes after them.", "values": {"sites": {"C1": {"Vzz_1e21_V_per_m2": 0.67, "asymmetry": 0.27}, "C2": {"Vzz_1e21_V_per_m2": 0.76, "asymmetry": 0.66}, "C3": {"Vzz_1e21_V_per_m2": -2.35, "asymmetry": 0.95}, "C4": {"Vzz_1e21_V_per_m2": 3.44, "asymmetry": 0.29}, "C5": {"Vzz_1e21_V_per_m2": 0.92, "asymmetry": 0.15}, "C6": {"Vzz_1e21_V_per_m2": 3.47, "asymmetry": 0.44}, "C7": {"Vzz_1e21_V_per_m2": 3.84, "asymmetry": 0.23}, "C8": {"Vzz_1e21_V_per_m2": 2.98, "asymmetry": 0.35}, "C9": {"Vzz_1e21_V_per_m2": 3.86, "asymmetry": 0.03}, "C10": {"Vzz_1e21_V_per_m2": -3.44, "asymmetry": 0.85}, "C11": {"Vzz_1e21_V_per_m2": -3.52, "asymmetry": 0.65}, "C12": {"Vzz_1e21_V_per_m2": 0.93, "asymmetry": 0.85}, "H1": {"Vzz_1e21_V_per_m2": 2.76, "asymmetry": 0.03, "isotope": "2H", "quadrupole_coupling_size_MHz": 0.191, "highest_NQR_line_MHz": 0.145}, "H2": {"Vzz_1e21_V_per_m2": 2.76, "asymmetry": 0.03, "isotope": "2H", "quadrupole_coupling_size_MHz": 0.191, "highest_NQR_line_MHz": 0.145}, "H3": {"Vzz_1e21_V_per_m2": 2.77, "asymmetry": 0.21, "isotope": "2H", "quadrupole_coupling_size_MHz": 0.191, "highest_NQR_line_MHz": 0.153}, "H4": {"Vzz_1e21_V_per_m2": 2.77, "asymmetry": 0.05, "isotope": "2H", "quadrupole_coupling_size_MHz": 0.192, "highest_NQR_line_MHz": 0.146}, "H5": {"Vzz_1e21_V_per_m2": 2.95, "asymmetry": 0.19, "isotope": "2H", "quadrupole_coupling_size_MHz": 0.204, "highest_NQR_line_MHz": 0.163}, "H6": {"Vzz_1e21_V_per_m2": 2.69, "asymmetry": 0.02, "isotope": "2H", "quadrupole_coupling_size_MHz": 0.186, "highest_NQR_line_MHz": 0.14}, "H7": {"Vzz_1e21_V_per_m2": 2.79, "asymmetry": 0.03, "isotope": "2H", "quadrupole_coupling_size_MHz": 0.193, "highest_NQR_line_MHz": 0.146}, "H8": {"Vzz_1e21_V_per_m2": 2.75, "asymmetry": 0.02, "isotope": "2H", "quadrupole_coupling_size_MHz": 0.19, "highest_NQR_line_MHz": 0.143}, "H9": {"Vzz_1e21_V_per_m2": 2.71, "asymmetry": 0.08, "isotope": "2H", "quadrupole_coupling_size_MHz": 0.187, "highest_NQR_line_MHz": 0.144}, "H10": {"Vzz_1e21_V_per_m2": 2.66, "asymmetry": 0.04, "isotope": "2H", "quadrupole_coupling_size_MHz": 0.184, "highest_NQR_line_MHz": 0.14}, "H11": {"Vzz_1e21_V_per_m2": 2.66, "asymmetry": 0.04, "isotope": "2H", "quadrupole_coupling_size_MHz": 0.184, "highest_NQR_line_MHz": 0.14}, "H12": {"Vzz_1e21_V_per_m2": 2.61, "asymmetry": 0.06, "isotope": "2H", "quadrupole_coupling_size_MHz": 0.18, "highest_NQR_line_MHz": 0.138}, "H13": {"Vzz_1e21_V_per_m2": 2.72, "asymmetry": 0.04, "isotope": "2H", "quadrupole_coupling_size_MHz": 0.188, "highest_NQR_line_MHz": 0.143}, "H14": {"Vzz_1e21_V_per_m2": 3.55, "asymmetry": 0.18, "isotope": "2H", "quadrupole_coupling_size_MHz": 0.246, "highest_NQR_line_MHz": 0.195}, "H15": {"Vzz_1e21_V_per_m2": 2.63, "asymmetry": 0.06, "isotope": "2H", "quadrupole_coupling_size_MHz": 0.182, "highest_NQR_line_MHz": 0.139}, "H16": {"Vzz_1e21_V_per_m2": 2.97, "asymmetry": 0.11, "isotope": "2H", "quadrupole_coupling_size_MHz": 0.205, "highest_NQR_line_MHz": 0.16}, "H17": {"Vzz_1e21_V_per_m2": 3.45, "asymmetry": 0.18, "isotope": "2H", "quadrupole_coupling_size_MHz": 0.238, "highest_NQR_line_MHz": 0.19}, "H18": {"Vzz_1e21_V_per_m2": 3.09, "asymmetry": 0.15, "isotope": "2H", "quadrupole_coupling_size_MHz": 0.214, "highest_NQR_line_MHz": 0.168}, "H19": {"Vzz_1e21_V_per_m2": 2.51, "asymmetry": 0.05, "isotope": "2H", "quadrupole_coupling_size_MHz": 0.173, "highest_NQR_line_MHz": 0.132}, "O1": {"Vzz_1e21_V_per_m2": -13.0, "asymmetry": 0.72, "isotope": "17O", "quadrupole_coupling_size_MHz": 8.04, "highest_NQR_line_MHz": 2.23}, "O2": {"Vzz_1e21_V_per_m2": 15.4, "asymmetry": 0.99, "isotope": "17O", "quadrupole_coupling_size_MHz": 9.52, "highest_NQR_line_MHz": 2.52}, "O3": {"Vzz_1e21_V_per_m2": -19.0, "asymmetry": 0.84, "isotope": "17O", "quadrupole_coupling_size_MHz": 11.8, "highest_NQR_line_MHz": 3.2}, "O4": {"Vzz_1e21_V_per_m2": -16.0, "asymmetry": 0.95, "isotope": "17O", "quadrupole_coupling_size_MHz": 9.93, "highest_NQR_line_MHz": 2.65}, "O5": {"Vzz_1e21_V_per_m2": -16.2, "asymmetry": 0.97, "isotope": "17O", "quadrupole_coupling_size_MHz": 10.0, "highest_NQR_line_MHz": 2.66}, "N1": {"Vzz_1e21_V_per_m2": -6.13, "asymmetry": 0.85, "Vzz_axis": "at 58° to its shortest bond (to C)", "isotope": "14N", "quadrupole_coupling_size_MHz": 3.03, "highest_NQR_line_MHz": 2.92}, "N2": {"Vzz_1e21_V_per_m2": -6.36, "asymmetry": 0.39, "Vzz_axis": "along b", "isotope": "14N", "quadrupole_coupling_size_MHz": 3.14, "highest_NQR_line_MHz": 2.67}, "N3": {"Vzz_1e21_V_per_m2": -7.57, "asymmetry": 0.05, "Vzz_axis": "along b", "isotope": "14N", "quadrupole_coupling_size_MHz": 3.74, "highest_NQR_line_MHz": 2.86}}}, "structure": {"cell": {"a": 16.504, "b": 7.653, "c": 11.967, "beta": 120.1}, "sites": [["C", "4c", 0.0407, 0.0104, 0.2097], ["C", "4c", 0.0587, 1, 0.8137], ["C", "4c", 0.1054, 0.4764, 0.8415], ["C", "4c", 0.1306, 0.467, 0.547], ["C", "4c", 0.1292, 0.982, 0.9574], ["C", "4c", 0.1465, 0.4647, 0.0575], ["C", "4c", 0.1481, 0.7926, 0.5192], ["C", "4c", 0.1784, 0.3474, 0.6656], ["C", "4c", 0.1922, 0.6297, 0.5953], ["C", "4c", 0.2263, 0.4785, 0.7783], ["C", "4c", 0.2302, 0.9768, 0.9927], ["C", "4c", 0.2433, 0.4738, 0.0979], ["H", "4c", 0.0475, 0.1178, 0.1545], ["H", "4c", 0.0606, 0.8887, 0.1818], ["H", "4c", 0.05, 0.4564, 0.1188], ["H", "4c", 0.0608, 0.501, 0.528], ["H", "4c", 0.0638, 0.4198, 0.3625], ["H", "4c", 0.065, 0.8889, 0.7608], ["H", "4c", 0.0908, 0.0338, 0.3115], ["H", "4c", 0.0741, 0.1182, 0.7763], ["H", "4c", 0.0894, 0.8321, 0.5317], ["H", "4c", 0.1129, 0.8628, 0.9934], ["H", "4c", 0.1191, 0.0907, 0.009], ["H", "4c", 0.1218, 0.7654, 0.4167], ["H", "4c", 0.1288, 0.2614, 0.6736], ["H", "4c", 0.1696, 0.4523, 0.2391], ["H", "4c", 0.1994, 0.9486, 0.176], ["H", "4c", 0.2056, 0.9714, 0.8005], ["H", "4c", 0.2244, 0.1483, 0.6115], ["H", "4c", 0.2327, 0.4022, 0.447], ["H", "4c", 0.2583, 0.6046, 0.5964], ["O", "4c", 0.0472, 0.4838, 0.7241], ["O", "4c", 0.126, 0.3898, 0.4368], ["O", "4c", 0.2098, 0.6495, 0.7243], ["O", "4c", 0.2129, 0.9336, 0.5622], ["O", "4c", 0.2516, 0.2519, 0.6655], ["N", "4c", 0.0804, 0.4684, 0.9322], ["N", "4c", 0.1195, 0.451, 0.1448], ["N", "4c", 0.2012, 0.4736, 0.8783]], "relaxed_in": "r²SCAN+rVV10", "starting_structure": "a measured one from the Crystallography Open Database"}, "ground_state": {"method": "r²SCAN+rVV10", "program": "dft", "energy_above_hull_meV_per_atom": 173, "magnetic_order": "none"}, "notes_on_the_results": {"notes": ["By Löwdin's projections, N1's p orbital along the axis of Vzz holds 1.56 electrons, and the two across it 1.24 each on average; N2's p orbital along the axis of Vzz holds 1.62 electrons, and the two across it 1.29 each on average; N3's p orbital along the axis of Vzz holds 1.55 electrons, and the two across it 1.19 each on average. These counts move charge from anions to cations, so they compare only between sites with like neighbours, and to about 0.03 electron. In our tests such counts followed large changes of a gradient, but not always those of about 10%.", "Where the asymmetry is near 1, Vzz's sign and axis say little.", "The remaining notes are on the crystal's structure and ground state.", "Its volume ends 5% smaller than in the measured structure from which it began. The calculation leaves out thermal and zero-point expansion."]}, "run_times": {"this_property": ["r²SCAN+rVV10 single point with electric field gradients (78 atoms, 60 k-points): 55 s on 16 vCPUs (Intel Xeon).", "r²SCAN+rVV10 single point (78 atoms, 60 k-points): 2.0 min on 16 vCPUs (Intel Xeon).", "Together these used 46 vCPU-minutes."]}}